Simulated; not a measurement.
{"material": "amorphous Zn₄₂Sn₃₁Ga₂₂In₅ oxide", "nominal_atomic_percent": {"Ga": 9.0, "In": 2.04, "O": 59.1, "Sn": 12.68, "Zn": 17.18}, "how_its_cells_were_made": "The learned potential PET-MAD-S 1.6 cooled 6 melts of about 99 atoms (starting temperature 3400 to 4000 K) at 76 to 87 K/ps, with its pressure corrected to DFT's, to 45% of their starting temperature, and then to 300 K in a few ps. VASP, in r²SCAN+rVV10 without spin, then relaxed each glass's atoms and volume at 0 K. Springs kept the hot anions from pairing. So fast a quench leaves more disorder than a real glass has, and the composition may really crystallise or unmix.", "cell": "Number 5 of 6. One cell's values scatter about the glass's.", "atoms_in_the_cell": {"Ga": 8, "In": 2, "O": 58, "Sn": 13, "Zn": 17}, "structure": {"method": "A learned potential's quench, last relaxed in r²SCAN+rVV10 by our DFT code.", "cubic_cell_side_angstrom": 10.759, "positions_angstrom": {"Ga": [[1.17, 9.21, 5.72], [10.42, 5.21, 3.73], [5.18, 0.08, 8.23], [4.81, 10.6, 0.22], [6.82, 0.75, 5.9], [0.71, 4.4, 0.93], [9.21, 2.5, 0.11], [4.05, 7.67, 9.55]], "In": [[0.26, 4.09, 8.18], [4.05, 7.5, 4.84]], "O": [[1.41, 8.68, 3.93], [2.04, 3.25, 3.31], [4.19, 9.42, 4.19], [6.02, 9.99, 6.84], [6.12, 4.14, 6.67], [6.16, 7.22, 5.39], [10.37, 6.74, 2.41], [7.9, 2.93, 1.3], [9.94, 9.41, 5.53], [1.19, 2.26, 8.1], [1.71, 4.95, 6.91], [1.56, 6.03, 0.73], [3.5, 0.9, 8.05], [8.12, 8.2, 3.12], [4.8, 7.16, 0.32], [8.38, 1.88, 9.31], [1.61, 0.26, 10.07], [8.5, 1.33, 6.59], [7.12, 4.49, 3.95], [6.36, 2.01, 4.51], [1.7, 0.23, 5.06], [7.74, 6.88, 7.61], [2.1, 3.19, 0.54], [4.56, 3.88, 2.81], [7.21, 10.31, 4.5], [9.15, 3.95, 7.13], [1.36, 5.87, 4.05], [9.19, 6.07, 4.87], [4.57, 6.43, 8.26], [8.59, 9.68, 8.33], [8.35, 6.25, 0.43], [10.57, 8.55, 10.73], [10.42, 3.76, 10.27], [10.04, 9.61, 2.25], [7.77, 9.0, 0.33], [5.3, 4.43, 0.43], [6.2, 0.31, 9.81], [1.38, 0.87, 2.21], [10.31, 6.08, 8.55], [9.35, 1.4, 3.79], [7.12, 4.51, 9.23], [5.5, 9.88, 1.67], [0.9, 10.1, 7.39], [4.0, 0.95, 3.08], [3.95, 1.44, 0.31], [2.14, 9.11, 1.54], [6.25, 6.56, 2.39], [2.26, 7.68, 9.07], [0.15, 3.66, 4.96], [3.62, 2.85, 5.56], [2.6, 8.06, 6.27], [3.49, 6.89, 2.81], [10.35, 3.96, 2.32], [4.21, 9.53, 9.46], [6.0, 1.72, 7.42], [3.64, 3.57, 8.89], [4.05, 5.38, 5.15], [9.66, 0.67, 0.34]], "Sn": [[3.3, 2.44, 2.02], [9.06, 10.05, 3.89], [7.41, 6.52, 4.02], [4.59, 5.68, 1.74], [5.35, 3.77, 4.74], [2.22, 4.31, 5.04], [7.51, 3.04, 7.89], [8.14, 10.63, 9.97], [0.59, 10.3, 0.85], [1.56, 7.28, 2.47], [2.57, 10.29, 3.35], [9.16, 7.9, 1.32], [2.57, 2.03, 9.62]], "Zn": [[7.25, 4.61, 0.6], [9.3, 5.99, 6.76], [6.21, 8.19, 1.28], [1.97, 1.07, 6.72], [4.33, 2.84, 7.31], [8.4, 6.16, 9.3], [7.31, 8.66, 7.21], [2.58, 6.54, 7.43], [0.33, 2.26, 3.23], [9.56, 2.54, 5.6], [7.79, 2.63, 3.19], [5.05, 4.8, 9.36], [5.58, 10.56, 3.47], [2.12, 9.64, 8.79], [0.66, 7.01, 9.91], [6.04, 6.06, 7.0], [9.79, 10.58, 7.16]]}}, "density": {"method": "The volume that VASP's r²SCAN+rVV10 gave after the learned potential's quench.", "known_error": "It was 4% from the measured density (root mean square) in 45 oxide glasses and dense films.", "g_per_cm3": 5.83}, "thermal_conductivity": {"method": "Calculated by the harmonic theory of Allen and Feldman, in r²SCAN+rVV10 without spin, by our plane-wave PAW DFT code. That relaxed the cell's atoms again at its volume, to 0.003 eV/Å, and found its force constants by perturbation theory, at 500 eV and Γ. They were interpolated to 4×4×4 wavevectors, with the long-ranged forces of the Born charges. A mode's diffusivity sums its couplings to the others by the heat flux, and we gave that sum's delta function a Gaussian's standard deviation of 1 meV, which is four spacings of the lower half of the modes. The modes have Bose–Einstein statistics, and the structure is frozen at every temperature. Anharmonicity, the long free paths of sound waves, any electrons' heat and a film's interfaces are left out.", "known_error": "It usually reads low, and it failed its check on films. For about 55 bulk oxide glasses at room temperature, it gave a median 0.8 of the measured value, and 0.65 to 1.1 for eight in ten. About a quarter of those were measured as diffusivities, which we multiplied by our own heat capacities. For 19 oxide and nitride films the median was 0.8 too, but that range was 0.5 to 1.6, and it predicted the changes between one laboratory's films no better than assuming none. In–Zn and In–Ga–Zn oxides read 0.45 to 0.75, and no oxide of Hf or Zr could be checked. Other temperatures are nearly unchecked, and the cold values can be much lower still, as Si₃N₄'s was at 100 K.", "at_300_k_w_per_m_k": 0.789, "along_x_y_and_z_at_300_k_w_per_m_k": [0.759, 0.761, 0.847], "by_temperature_w_per_m_k": {"100 K": 0.454, "150 K": 0.592, "200 K": 0.684, "250 K": 0.746, "300 K": 0.789, "400 K": 0.842, "500 K": 0.871, "600 K": 0.888}}, "dielectric_response": {"method": "Perturbation theory in r²SCAN+rVV10 by our DFT code, on a shifted 2×2×2 mesh, with the ions' part from the harmonic modes at Γ. One soft mode can dominate that part in a cell.", "known_error": "These weren't themselves checked against measurements. In 356 oxide cells both constants were a median 2% above those of a method in VASP, whose static constant erred by about 25% against measured oxides. That one was 1.6 to 1.8 times too high for five of nine films with much La or Zr, and only 0.4 to 0.6 of the four highest measured constants, those of Nb₂O₅, SrTa₂O₆, LaLuO₃ and a bismuth borate.", "electronic_dielectric_constant": 4.04, "static_dielectric_constant": 12.2, "mean_born_charges_e": {"Ga": 2.9, "In": 3.22, "O": -2.02, "Sn": 3.96, "Zn": 2.13}}, "run_times": ["r²SCAN+rVV10 relaxation, perturbation theory with a field and Allen–Feldman sums in our DFT code (98 atoms): 564 s on 16 vCPUs (AMD EPYC)."]}